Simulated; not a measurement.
{"film": "amorphous In–Zn oxide (In:Zn = 5:1)", "defect": "a proton", "series": "Protons in whole cells of amorphous In–Ga–Zn oxides, from film to film", "method": "Plane-wave PAW DFT in our DFT code, at the one k-point (¼, ¼, ¼) and at the film's own fixed lattice. r²SCAN found the structures, with the middle of a smooth cutoff at 330 eV in the searches and then at 540 eV. HSE06, DD-PBE0 and HISS are single points at those structures, at 510 eV. DD-PBE0 has 1/ε∞ = 0.244 of exact exchange, by the film's calculated ε∞, and HISS is a double range-separated hybrid. An even number of electrons was relaxed without spin, and then tested for a lower magnetic state in r²SCAN, but not in the hybrids. \"HSE06, relaxed\" has each structure converged again in HSE06. The search alone was at the k-point (½, ½, ½). A site is named by the metals about its O in the perfect film. The proton was relaxed from three starts on every O, and from more on the lower ones, with no anneal of the film. The hydride was relaxed in holes throughout the cell, and again about the lowest. A minimum or a hop wasn't kept if its atoms that move over 0.5 Å are 20 or more, and form a chain across the cell, and so join their own images. A glass can relax for good when it's disturbed. So at low or limiting minima the defect was undone and the film relaxed, and any gain of over 0.05 eV was added back there, and at each minimum that is nearer to that film than to the first. That test can miss a gain, so a low site may still owe some of its depth to one. It can also find a gain that a form hadn't taken, which puts that form too high. At −1, H was also searched throughout the cell as a hydroxyl beside two electrons that metals trap, mostly by drawing two metals together as the O between them made way. That search was at (¼, ¼, ¼), and passed over any form whose undoing left the glass itself lower. Each such form has its own correction for images. It had no hops, so how fast it arises is unknown. Hops between those minima were then tried in rounds, the likeliest to carry the flow first, by nudged elastic bands or from guessed saddles, and each saddle was converged and relaxed down both sides. It gets the lesser of their gains, and lies no lower than either. A converged elastic band also joins its own ends, at its top, and a low one that failed to was run longer, with twice the images. A band can step over a narrow saddle or a gain, or pass through a minimum or a hop that spans the cell, and so may join its ends too low. The search paired only minima whose O lie within 3.5 Å in the perfect film, and tried at most two hops between two O. But the film can shift two O together, so a last stage also allowed pairs whose O lie further apart, and any hop that was guessed to be low. It tried those that were likely to lower the way across, in up to six rounds. The long-range barrier is the top of the lowest way that was found from a site to its own periodic image, over the cell's lowest site, without the zero-point energy. The diffusivity D is that of one defect in equilibrium on the whole periodic network, as the mean of three axes. The search aims at the lowest way in any direction, so D is often that of one channel, which repeats from cell to cell. Rates are from harmonic transition-state theory with quantum modes and no thermal expansion, times Skodje and Truhlar's tunnelling factor for a parabolic barrier. A prefactor is one saddle's rate divided by exp(−barrier/kT), so it includes the zero-point energy, which the barrier leaves out. Every method's rate has r²SCAN's prefactor, in which any other mode within 15 cm⁻¹ of zero counts as 15. The modes are the whole cell's, at the search's settings. A site's share of the time includes its vibrations' free energy, and a rate from the lowest site counts only for that site's share. Only the sites and saddles that matter most were converged at 540 eV, and have their own hybrids and modes. The rest keep the search's energies, moved as those moved on average, though a hybrid can reorder them by a few tenths of an eV. A linear fit of ours, of the hybrids' energies to interatomic distances, then picked any further minima of charge +1 that a hybrid might put under the lowest, and up to three of those were converged too. One was passed over if it lay in another relaxed film, or if its own or a neighbour's undoing showed a gain in r²SCAN, or by that fit one of over half its depth in a hybrid. No value is the fit's. It also picked saddles to converge, where their assumed heights made a hybrid's way across seem too low or too high. A step's free energy is never taken as lower than that of either end. Where unconverged minima more than halved D in that way, the weightiest were converged too. A missed hop would make D too low, and a missed deeper site too high. A real film also has rarer and deeper sites than one cell, and other defects that trap, so fewer defects should move more slowly there. A formation energy has the Fermi level at the same method's conduction edge, with the atoms at rest, counts O from ½O₂ and H from ½H₂, and has Kumagai and Oba's correction for a charge's images, as the mean over the cell's converged structures at that charge. The level is the Fermi level at which the lowest forms that were found at the two charges tie, wherever they lie in the cell. It's counted from that edge, so one in the gap is negative. D at the edge is for the Fermi level at the conduction edge, if the proton freely becomes the cell's lowest hydride or, where that was searched, its lowest hydroxyl beside two trapped electrons, which are assumed not to move. It counts H's own three modes in each. A hydride can in fact hop, which may raise it by several decades where the (+1/−1) level is in the gap, while a lower form at −1 would lower it. In, Ga and Zn count as bonded to O within 2.65, 2.35 and 2.5 Å, and to H within 2.45, 2.2 and 2.25. A bond to O is broken or made if it passes that by 0.15 Å on both sides.", "film's_making": "The film is modelled by 7 cubic, periodic and stoichiometric cells of 174 atoms, with no surface and no hydrogen of their own. A learned potential cooled each from a melt, at 30 K/ps from 1,900 to 700 K, at no pressure. Most compositions were cooled more slowly, but those like this one then tend to crystallise. 1 more of this film's cells was dropped for beginning to crystallise. r²SCAN relaxed the cells to zero pressure, though a cube keeps a shear stress of about 1 GPa, and aged them: it put a vacancy (neutral, and +2) or a proton at each O, or a hydride beside each metal atom, relaxed, undid that and relaxed again, and kept any form that was over 0.04 eV lower with no O–O or metal–metal bond. A wider search can still find lower ones. A sputtered or ALD film isn't made so, and its structure may differ.", "known_errors": "In six cells of different compositions, r²SCAN's search went on with more starts at every O and about 70% more hops, but within its limits on which minima it pairs. That moved the barrier by at most 0.04 eV (3%), and D at 300 °C by at most 0.4 of a decade. An anneal by a learned potential, of 32 ps at up to 900 K, then led to a deeper site in two, by 0.12 and 0.18 eV (9 and 15% of the barrier, and about a decade in D), or in all six, by up to 0.5, if changes that span the cell count. In 14 cells the lowest site and the two weightiest saddles were converged again in a cell eight times as large, in r²SCAN at the lower cutoff and with no new search. The heights of 27 saddles moved by 0.12 eV (root mean square; 9% of the mean barrier), and by up to 0.3, while 1 didn't converge. None of those cells was of lowered density. Some of a site's depth in a hybrid may be a gain of the film's that r²SCAN lacks. The remaining tests were of single hops in such films. At the full cutoff and with opposite finite differences, 12 hops' r²SCAN prefactors moved by 0.08 of a decade (root mean square; 20%), but the harmonic approximation itself wasn't tested. At the same structures, 31 r²SCAN barriers differed in VASP by 0.05 eV (root mean square; 6%). Against the RPA at the same structures, 36 barriers of defects with H were on average 12% lower in r²SCAN, and 7 to 8% in HSE06 and DD-PBE0, while HISS's scattered by 12%. For 24 of bare vacancies, the root mean square difference was 5% in HSE06 and DD-PBE0, 10% in r²SCAN and 14% in HISS.", "lab_check": "For H⁺ in crystalline In₂O₃, HSE06's diffusivity at 450 °C was 6 times the measured one, within our bar of 30 times, but its activation energy was 44% (0.21 eV) too high, which misses our bar of 25%. In amorphous InGaZnO₄, HSE06's diffusivity (a geometric mean of eight cells) was off from four measured ones by a factor of 12 (from the logarithms' root mean square), within the bar of 30, being about 12 times too low at 100 °C and 19 times too high at 400. Its activation energy was 54% (0.44 eV) over the slope through those four, which misses the bar of 25%, and the other methods' were 46 to 68% over. The search was widened after the first comparison, in which HSE06 had a factor of 14 and 61%. The four are from one study, by way of a later paper's figure, of films rich in H whose ratio we took to be 1:1:1, and don't lie on one line: deuterium's slope up to 200 °C is 0.89 eV, and H's from 300 °C is 1.29. In crystalline ZnO, where we set no bar as measured slopes disagree, HSE06's diffusivity at 300 °C was about 85 times two measured ones, which traps may lower. Models of films' anneals and transistors' drift that were built on like calculations have missed their tests against measurements.", "cell": {"name": "cell 2", "atoms": "In60 Zn12 O102", "side_Å": 13.31, "film's_density_g/cm³": 6.63, "defects_per_cm³": "4e+20"}, "search": "456 relaxations and 366 tried hops (6 of them in the last stage) gave 405 minima and 265 saddles that were kept. Of those, 7 sites and 12 tops were converged at 540 eV and kept, which in r²SCAN at 300 °C have 94% of the defect's time and 84% of the resistance. The main ones are given.", "lowest_sites": [{"site": "O 122 (In3)", "hydrogen": [{"nearest_O_Å": 1.001, "next_O_Å": 1.64, "between_those_O_Å": 2.64, "nearest_O's_metals": "In at 2.16 Å (5 O), In at 2.17 Å (6 O)", "Bader_charge_e": 0.62}], "film's_change": {"furthest_move": "O by 0.60 Å", "move_over_0.5_Å": "1 O", "bonds_broken": "2 In–O", "bonds_made": "2 In–O"}, "over_the_lowest_eV": {"r²SCAN": 0.0, "HSE06": 0.0, "DD-PBE0": 0.0, "HISS": 0.0, "HSE06, relaxed": 0.0}, "share_of_the_defect's_time_in_r²SCAN": {"100 °C": "42%", "400 °C": "15%"}}, {"site": "O 125 (In2Zn)", "hydrogen": [{"nearest_O_Å": 0.975, "next_O_Å": 1.95, "between_those_O_Å": 2.62, "nearest_O's_metals": "Zn at 2.05 Å (4 O), In at 2.23 Å (6 O), In at 2.23 Å (5 O)", "Bader_charge_e": 0.6}], "film's_change": {"furthest_move": "O by 0.68 Å", "move_over_0.5_Å": "2 O", "bonds_made": "1 In–O"}, "over_the_lowest_eV": {"r²SCAN": 0.06, "HSE06": 0.06, "DD-PBE0": 0.07, "HISS": 0.09, "HSE06, relaxed": 0.07}, "share_of_the_defect's_time_in_r²SCAN": {"100 °C": "18%", "400 °C": "18%"}}], "lowest_way_across_in_r²SCAN": {"steps": 16, "sites": "O 97 (In4), O 138 (In2Zn), O 89 (In3), O 90 (In3), O 125 (In2Zn), O 102 (InZn2), O 143 (In3), O 97 (In4)"}, "limiting_steps": [{"step": "the proton moves to another O", "top": "a saddle", "sites": ["In3Zn", "In3"], "H_moves_Å": 1.54, "film's_change": {"furthest_move": "O by 0.71 Å", "move_over_0.5_Å": "1 O", "bonds_broken": "1 In–O", "bonds_made": "1 Zn–O"}, "hydrogen": [{"nearest_O_Å": 1.124, "next_O_Å": 1.4, "between_those_O_Å": 2.53, "nearest_O's_metals": "In at 2.13 Å (5 O), In at 2.13 Å (5 O), In at 2.47 Å (6 O)", "Bader_charge_e": 0.6}], "atoms_within_3.5_Å_of_the_moving_H_xyz": "H 0.00 0.00 0.00; O 0.70 0.55 0.69; O -0.77 -0.74 -0.91; In 2.30 -0.21 -0.50; In -2.46 0.25 0.05; O 1.31 0.54 -2.16; O -1.77 -0.31 1.93; O -1.54 1.94 -1.10; In 0.12 0.35 2.73; In -0.72 0.68 -2.74; O 1.95 -2.20 0.12; In -0.23 -2.99 -0.65; In -0.12 3.36 -0.31", "imaginary_wavenumber_cm⁻¹": 553, "over_the_lowest_site_eV": {"r²SCAN": 1.14, "HSE06": 1.23, "DD-PBE0": 1.23, "HISS": 1.41, "HSE06, relaxed": 1.25}, "prefactor_from_r²SCAN's_lowest_site_THz": {"100 °C": 3000.0, "200 °C": 1400.0, "300 °C": 860.0, "400 °C": 630.0}, "share_of_the_network's_resistance_in_r²SCAN": {"100 °C": "57%", "400 °C": "31%"}}, {"step": "the proton moves to another O", "top": "a saddle", "sites": ["In3", "In3"], "H_moves_Å": 2.35, "film's_change": {"furthest_move": "O by 0.67 Å", "move_over_0.5_Å": "3 O", "bonds_broken": "1 In–O", "bonds_made": "2 In–O"}, "hydrogen": [{"nearest_O_Å": 1.137, "next_O_Å": 1.33, "between_those_O_Å": 2.38, "nearest_O's_metals": "In at 2.11 Å (6 O), In at 2.26 Å (5 O), In at 2.27 Å (5 O)", "Bader_charge_e": 0.6}], "atoms_within_3.5_Å_of_the_moving_H_xyz": "H 0.00 0.00 0.00; O -0.47 0.88 0.54; O -0.13 -1.03 -0.84; In -1.51 0.45 -1.43; In -0.53 -0.35 2.25; O 0.56 -2.08 1.74; In 1.47 -1.08 -2.29; In -0.86 -2.88 0.36; O -2.31 -1.63 1.45; O 2.02 0.98 -2.54; In -1.43 2.65 1.57; O 2.47 -2.24 -0.92", "imaginary_wavenumber_cm⁻¹": 784, "over_the_lowest_site_eV": {"r²SCAN": 0.98, "HSE06": 1.0, "DD-PBE0": 1.01, "HISS": 1.11, "HSE06, relaxed": 0.98}, "prefactor_from_r²SCAN's_lowest_site_THz": {"100 °C": 790.0, "200 °C": 350.0, "300 °C": 210.0, "400 °C": 150.0}, "share_of_the_network's_resistance_in_r²SCAN": {"100 °C": "3%", "400 °C": "19%"}}, {"step": "the proton moves to another O", "top": "a saddle", "sites": ["In4", "In3"], "H_moves_Å": 1.63, "film's_change": {"furthest_move": "O by 0.33 Å", "bonds_made": "1 In–O"}, "hydrogen": [{"nearest_O_Å": 1.152, "next_O_Å": 1.3, "between_those_O_Å": 2.4, "nearest_O's_metals": "In at 2.22 Å (6 O), In at 2.26 Å (5 O), In at 2.37 Å (6 O), In at 2.49 Å (6 O)", "Bader_charge_e": 0.59}], "atoms_within_3.5_Å_of_the_moving_H_xyz": "H 0.00 0.00 0.00; O 0.63 0.09 0.96; O -0.53 -0.57 -1.04; In 1.48 -1.34 -0.73; In -1.24 1.69 1.29; In -0.25 -1.66 2.09; In -2.64 -0.93 -0.12; O -1.66 -0.09 2.40; In -0.20 0.49 -2.92; O 1.05 -2.78 0.80; O -2.94 1.11 0.12; O -0.60 3.09 -0.22; O 1.91 0.02 -2.53; In 2.08 1.41 1.99; O 2.24 2.42 0.18; O -1.89 -2.60 0.95", "imaginary_wavenumber_cm⁻¹": 740, "over_the_lowest_site_eV": {"r²SCAN": 1.14, "HSE06": 1.21, "DD-PBE0": 1.22, "HISS": 1.33, "HSE06, relaxed": 1.2}, "prefactor_from_r²SCAN's_lowest_site_THz": {"100 °C": 870.0, "200 °C": 410.0, "300 °C": 250.0, "400 °C": 190.0}, "share_of_the_network's_resistance_in_r²SCAN": {"100 °C": "13%", "400 °C": "10%"}}, {"step": "the proton moves to another O", "top": "a saddle", "sites": ["In3", "In4"], "H_moves_Å": 1.2, "film's_change": {"furthest_move": "O by 0.37 Å"}, "hydrogen": [{"nearest_O_Å": 1.154, "next_O_Å": 1.29, "between_those_O_Å": 2.41, "nearest_O's_metals": "In at 2.22 Å (5 O), In at 2.26 Å (5 O), In at 2.35 Å (6 O), In at 2.50 Å (6 O)", "Bader_charge_e": 0.59}], "atoms_within_3.5_Å_of_the_moving_H_xyz": "H 0.00 0.00 0.00; O 0.55 0.18 1.00; O -0.47 -0.61 -1.03; In 1.52 -1.34 -0.73; In -1.19 1.72 1.36; In -0.16 -1.55 2.20; In -2.58 -0.95 -0.26; In -0.18 0.48 -2.89; O -2.83 1.04 0.24; O 1.09 -2.71 0.86; O 1.93 0.02 -2.51; O -0.66 3.09 -0.29; O -1.80 -2.40 1.07; In 2.08 1.55 1.94; O 2.24 2.39 0.06; O -1.20 0.20 3.04", "imaginary_wavenumber_cm⁻¹": 669, "over_the_lowest_site_eV": {"r²SCAN": 1.13, "HSE06": 1.16, "DD-PBE0": 1.17, "HISS": 1.28, "HSE06, relaxed": 1.15}, "prefactor_from_r²SCAN's_lowest_site_THz": {"100 °C": 870.0, "200 °C": 450.0, "300 °C": 290.0, "400 °C": 220.0}, "share_of_the_network's_resistance_in_r²SCAN": {"100 °C": "1%", "400 °C": "3%"}, "sets_the_barrier_in": ["r²SCAN", "HSE06", "DD-PBE0", "HSE06, relaxed"]}], "long-range_barrier_eV": {"r²SCAN": 1.13, "HSE06": 1.16, "DD-PBE0": 1.17, "HSE06, relaxed": 1.15}, "its_range_across_methods": {"eV": 0.03, "percent_of_their_mean": 3}, "that_barrier_plus_the_lowest_site's_formation_energy_eV": {"r²SCAN": -0.57, "HSE06": -0.46, "DD-PBE0": -0.17, "HSE06, relaxed": -0.41}, "level_(+1/−1)_between_the_lowest_forms,_with_H⁻_alone_at_−1,_from_the_conduction_edge_eV": {"r²SCAN": 1.49, "HSE06": 1.41, "DD-PBE0": 1.13, "HISS": 1.05, "HSE06, relaxed": 1.36}, "that_level_with_the_lower_of_H⁻_and_a_hydroxyl_beside_two_trapped_electrons_eV": {"r²SCAN": 1.19, "HSE06": 1.05, "DD-PBE0": 0.78, "HISS": 0.8, "HSE06, relaxed": 0.91}, "methods_agree_on_that_one's_sign": true, "note_on_it": "In r²SCAN it rests on a shallow trap, whose electrons the band may take in a larger cell.", "diffusivity": {"100 °C": {"log10_of_D_in_cm²/s": {"r²SCAN": -14.5, "HSE06": -15.5, "DD-PBE0": -15.5, "HSE06, relaxed": -15.5}, "range_in_decades": 1.0, "log10_of_D_at_the_edge": "the same", "proton's_over_deuteron's_in_r²SCAN": 2.9}, "200 °C": {"log10_of_D_in_cm²/s": {"r²SCAN": -11.8, "HSE06": -12.5, "DD-PBE0": -12.5, "HSE06, relaxed": -12.5}, "range_in_decades": 0.7, "log10_of_D_at_the_edge": "the same", "proton's_over_deuteron's_in_r²SCAN": 2.2}, "300 °C": {"log10_of_D_in_cm²/s": {"r²SCAN": -10.1, "HSE06": -10.6, "DD-PBE0": -10.6, "HSE06, relaxed": -10.6}, "range_in_decades": 0.5, "log10_of_D_at_the_edge": "the same", "proton's_over_deuteron's_in_r²SCAN": 1.9}, "400 °C": {"log10_of_D_in_cm²/s": {"r²SCAN": -8.9, "HSE06": -9.2, "DD-PBE0": -9.2, "HSE06, relaxed": -9.2}, "range_in_decades": 0.3, "log10_of_D_at_the_edge": "the same", "proton's_over_deuteron's_in_r²SCAN": 1.8}}, "Arrhenius_fit_of_D": {"activation_energy_eV": {"r²SCAN": 0.94, "HSE06": 1.05, "DD-PBE0": 1.05, "HSE06, relaxed": 1.05}, "log10_of_D0_in_cm²/s": {"r²SCAN": -1.9, "HSE06": -1.4, "DD-PBE0": -1.4, "HSE06, relaxed": -1.4}}, "notes": ["In the search, the defect was undone at 50 minima of charge +1, and the film gained under 0.05 eV at each.", "Of the minima that the fit picked, 1 was passed over for a likely gain of the film's, which wasn't added back.", "The barrier and D aren't given in HISS. By the fit, the unconverged saddles' own heights would move that barrier by about 10% or more, or D at 300 °C by a decade or more. The ranges across the other methods may therefore be too narrow."], "run_times": ["rough r²SCAN relaxations of a search, in our DFT code, 55 runs (174 atoms): 51 to 272 s each on 4 vCPUs (AMD EPYC, Intel Xeon).", "rough r²SCAN searches for saddles, from guesses or nudged elastic bands, with their descents, in our DFT code, 188 runs (175 atoms): 130 to 6,204 s each on 4 vCPUs (AMD EPYC, Intel Xeon).", "rough r²SCAN nudged elastic bands with twice the images, and their saddles and descents, in our DFT code, 2 runs (175 atoms): 931 to 1,091 s each on 8 vCPUs (AMD EPYC, Intel Xeon).", "rough r²SCAN searches for saddles, from guesses or nudged elastic bands, with their descents, in our DFT code, 6 runs (175 atoms): 153 to 838 s each on 8 vCPUs (AMD EPYC, Intel Xeon).", "rough r²SCAN relaxations of a search, in our DFT code, 2 runs (174 atoms): 68 to 70 s each on 8 vCPUs (AMD EPYC).", "r²SCAN relaxation and single point, in our DFT code, 9 runs (175 atoms): 186 to 846 s each on 8 vCPUs (AMD EPYC, AMD EPYC 9755, Intel Xeon).", "single points in HSE06, DD-PBE0, HISS, with the search for lower states, in our DFT code, 10 runs (175 atoms): 40 to 63 s each on one H100.", "HSE06 relaxation and single point, in our DFT code, 3 runs (175 atoms): 25 to 34 s each on one H100.", "the whole cell's rough r²SCAN force constants, by finite differences, in our DFT code, 13 runs (175 atoms): 7,524 to 26,719 s each on 4 vCPUs (AMD EPYC, Intel Xeon).", "single points in HSE06, DD-PBE0, HISS, with the search for lower states, in our DFT code, 9 runs (175 atoms): 875 to 2,574 s each on 16 vCPUs (AMD EPYC, Intel Xeon).", "HSE06 relaxation and single point, in our DFT code, 6 runs (175 atoms): 537 to 3,370 s each on 16 vCPUs (AMD EPYC, Intel Xeon).", "the whole cell's rough r²SCAN force constants, by finite differences, in our DFT code (175 atoms): 5,593 s on 16 vCPUs (AMD EPYC 9755).", "r²SCAN saddle search and single point, in our DFT code, 10 runs (175 atoms): 218 to 797 s each on 8 vCPUs (AMD EPYC, AMD EPYC 9755, Intel Xeon).", "HSE06 saddle search and single point, in our DFT code, 6 runs (175 atoms): 31 to 69 s each on one H100.", "HSE06 saddle search and single point, in our DFT code, 4 runs (175 atoms): 2,332 to 3,255 s each on 16 vCPUs (Intel Xeon).", "the whole cell's rough r²SCAN force constants, by finite differences, in our DFT code, 3 runs (175 atoms): 147 to 201 s each on one H100.", "the molecule H₂ in each method, in our DFT code (2 atoms): 63 s on one H200."]}